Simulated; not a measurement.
{"formula": "V2AlC", "space_group": "P6_3/mmc", "property": "relaxed structure and ground state", "method": {"name": "rev-vdW-DF2", "program": "VASP 6.6.1", "in_general": "The crystal is relaxed with density functional theory in VASP, a plane-wave PAW code, using rev-vdW-DF2, a nonlocal van der Waals functional, with spin. DFT starts from a learned potential's guess (PET-MAD or PET-OMat) where that lies near the starting structure, and from the starting structure too where the guess goes far. A few collinear magnetic orders are tried wherever a moment survives, and the relaxation keeps the starting symmetry unless such an order lowers it. All this is at 0 K, for perfectly ordered crystals, without zero-point energy, spin–orbit coupling or a Hubbard U. VASP gives the energies, forces and stresses, and our own optimiser moves the atoms and the cell, with the stress corrected for the finite cutoff."}, "values": {"volume_Å3_per_atom": 11.86, "density_g_per_cm3": 4.93, "formation_energy_eV_per_atom": -0.556, "band_gap_eV": 0.0, "magnetic_order": "none"}, "structure": {"cell": {"a": 2.895, "c": 13.073}, "sites": [["V", "4f", "1/3", "2/3", 0.5856], ["Al", "2c", "1/3", "2/3", 0.25], ["C", "2a", 0, 0, 0]], "relaxed_in": "rev-vdW-DF2", "starting_structure": "a calculated one from the Materials Project", "before_relaxation": {"space_group": "P6_3/mmc", "cell": {"a": 2.888, "c": 13.105}, "sites": [["V", "4f", "1/3", "2/3", 0.5864], ["Al", "2c", "1/3", "2/3", 0.25], ["C", "2a", 0, 0, 0]]}}, "notes_on_the_results": {"notes": ["Relaxed V₂AlC: space group P6_3/mmc, 8 atoms in the primitive cell, 11.86 Å³ per atom, 4.93 g/cm³", "Neighbours: V has 3 C at 2.01 Å, 3 Al at 2.72 Å and 9 V (3 at 2.79 and 6 at 2.89 Å). Al has 6 V at 2.72 Å and 6 Al at 2.89 Å [anticuboctahedron]. C has 6 V at 2.01 Å [CV₆ octahedron].", "Formation energy: −0.556 eV per atom, from bcc V (space group Im-3m), fcc Al (space group Fm-3m) and graphite (space group P6_3/mmc).", "Magnetism: no moments. No lower state came from starting with parallel or opposed spins.", "Band gap (rev-vdW-DF2): none, so it is a metal. The density of states at the Fermi level, averaged over about 0.1 eV, is 0.60 per eV per atom."]}, "run_times": {"this_calculation": ["VASP, rev-vdW-DF2 single point, 10 runs (8 atoms): from 36 s (432 k-points, light settings) to 1.8 min (363 k-points, spin-polarised, light settings) on 16 vCPUs, summing to 11 min.", "VASP, rev-vdW-DF2 single point, 2 runs (16 atoms, 216 k-points, spin-polarised, light settings): 2.8 min each on 32 vCPUs (Intel Xeon).", "The learned potential PET-OMat, finite-difference Hessian to precondition DFT's relaxation (8 atoms): 8 s on 4 vCPUs (AMD EPYC).", "VASP, rev-vdW-DF2 relaxation (8 atoms, 300 k-points, 3 steps): 1.8 min on 16 vCPUs (Intel Xeon).", "VASP, rev-vdW-DF2 single point with band energies (8 atoms, 588 k-points, bands at 111 k-points): 99 s on 16 vCPUs (AMD EPYC).", "Together these used 6.8 vCPU-hours."]}}